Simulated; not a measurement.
{"formula": "Rb3U2PuO9", "space_group": "P-3m1", "property": "magnetic ground state among collinear orders", "method": {"name": "r²SCAN", "program": "dft", "known_error": "On compounds of Ce, Yb and the actinides in our tests, it told rightly whether a magnet has a net moment or is an antiferromagnet in 29 of 41, and gave moments to 30 of 43 that have no magnetic order."}, "notes": ["The moments are spins alone, and a site's is that within a sphere whose radius is about 0.4 of its atom's shortest bond.", "The values with spin–orbit coupling rest on a further run, with no atom moved and the spins started along c. All the others leave it out. A small change in an actinide's spin doesn't show that the coupling matters little.", "A partly filled 5f shell has several states in r²SCAN, and a calculation can end in one that is up to 0.1 eV per atom above the lowest, with another gap and another ranking of the magnetic orders.", "The moments on uranium and plutonium are the spins alone, without the orbital moment, which opposes the spin and is usually as large or larger. The real moments on uranium and plutonium, and their order, may be quite different, or they may vanish.", "r²SCAN can give a metal moments that are too large, or that the real one lacks, and can choose the wrong order."], "caution": "Some of these results are doubtful; see the notes after them.", "structure": {"cell": {"a": 6.13, "c": 7.495}, "sites": [["Rb", "1a", 0, 0, 0], ["Rb", "2d", "1/3", "2/3", 0.3352], ["U", "2d", "1/3", "2/3", 0.833], ["Pu", "1b", 0, 0, 0.5], ["O", "3e", 0.5, 0, 0], ["O", "6i", 0.1722, 0.8278, 0.6729]], "relaxed_in": "r²SCAN", "starting_structure": "a calculated one from the Alexandria database"}, "values": {"magnetic_order": "antiferromagnetic", "kind_of_order_is_decided_in_this_method": false, "net_moment_μB_per_formula_unit": 0.0, "site_moments_μB": {"U": [0.45, -0.45], "Pu": [3.57, -3.57]}, "with_spin_orbit": {"sizes_of_spin_moments_μB": {"U": 0.38, "Pu": 3.38}}, "without_it_on_the_same_k_points": {"sizes_of_spin_moments_μB": {"U": 0.45, "Pu": 3.57}}, "list_of_orders": [{"order": "the ground state's order (spins opposed in all of the Pu–U pairs at 4.33 Å, all of the U–U pairs at 4.34 Å and none at 6.11 Å)", "energy_meV_per_magnetic_atom": -1.7}, {"order": "spins opposed in none of the Pu–U pairs at 4.33 Å, all of the U–U pairs at 4.34 Å and none at 6.11 Å", "energy_meV_per_magnetic_atom": -1.3}, {"order": "spins opposed in 1/3 of the Pu–U pairs at 4.33 Å, 2/3 of the U–U pairs at 4.34 Å and 3/4 at 6.11 Å", "energy_meV_per_magnetic_atom": -0.9}, {"order": "Pu opposed to U (spins opposed in all of the Pu–U pairs at 4.33 Å, none of the U–U pairs at 4.34 Å and none at 6.11 Å)", "energy_meV_per_magnetic_atom": -0.5}, {"order": "parallel spins", "energy_meV_per_magnetic_atom": 0}]}, "ground_state": {"method": "r²SCAN", "program": "dft", "energy_above_hull_meV_per_atom": 46}, "notes_on_the_results": {"notes": ["By their coarse meshes of k-points, the list's energies can be several meV off.", "The magnetic order is undecided, since the lowest states are too close to rank with confidence. One of them has a net moment of 5.0 μB per formula unit, and the values are for another. Spins are opposed in all of the Pu–U pairs at 4.33 Å and in all of the U–U pairs at 4.34 Å. The spins form alternating (001) layers, 2.5 Å apart. The pairs that O bridges at over 140° are Pu–O–U at 4.33 Å (180°), all opposed; and U–O–U at 4.34 Å (180°), all opposed.", "This is the lowest state found from 20 collinear starts. The list's distances and energies, per U or Pu atom, are from rougher runs with fewer k-points, on one structure close to the final one. With the two compared states relaxed and with the full k-points, this state lies 1.8 meV per U or Pu atom below parallel spins. The list leaves out further states, from −0.9 up.", "The starting structure's symmetry leaves electrons in a partly filled degenerate level, so strains that split it were tried too, and led to this state. Parallel spins weren't found with the same distortion, so the small difference between the two may hold more than a coupling of the spins.", "Spin–orbit coupling, which the search of orders leaves out, splits an f shell's levels by itself, so the real crystal may gain nothing by distorting.", "A distortion to a lower symmetry strains the crystal by up to 0.3% and shifts atoms by up to 0.02 Å, which is averaged out in the structure that is given.", "The ground state's Fermi level lies less than 0.1 eV above a gap of about 0.7 eV, with 2 electrons between them for every 30 atoms, and less than 0.1 eV below a gap of about 0.5 eV, with 2 holes between them for every 30 atoms. r²SCAN puts the filled 5f levels of uranium and plutonium too high and the empty ones too low, which can close a gap. Such salts are usually insulators, so the real crystal may well have a gap."]}}